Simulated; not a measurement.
{"formula": "ZnInON", "space_group": "Pmc2_1", "property": "dielectric response", "method": {"name": "r²SCAN perturbation theory, at 0 K", "program": "dft", "known_error": "In our tests against measurements, in r²SCAN, electronic permittivities were typically 5% off (81 crystals)."}, "notes": ["The remaining notes are on the crystal's structure and ground state.", "The gap of an oxide of Zn, Cd, In or tetravalent Sn in r²SCAN is often half the real one."], "caution": "Some of these results are doubtful; see the notes after them.", "structure": {"cell": {"a": 3.453, "b": 5.809, "c": 5.452}, "sites": [["Zn", "2a", 0, 0.1772, 0], ["In", "2b", 0.5, 0.332, 0.4863], ["O", "2a", 0, 0.1568, 0.619], ["N", "2b", 0.5, 0.3168, 0.0973]], "relaxed_in": "r²SCAN", "starting_structure": "a calculated one from the Open Quantum Materials Database"}, "values": {"static_permittivity": null, "electronic_permittivity": null, "ionic_permittivity": null, "refractive_index": null, "principal_refractive_indices": null, "birefringence": null, "reflectance_below_the_gap": null, "electronic_polarisability_Å3_per_formula_unit": null, "static_permittivity_tensor": null, "electronic_permittivity_tensor": null, "born_charges_e": null, "infrared_active_frequencies_cm-1": null, "permittivity_that_each_adds": null, "other_optical_frequencies_cm-1": null, "highest_polar_longitudinal_frequency_cm-1": null}, "ground_state": {"method": "r²SCAN", "program": "dft", "energy_above_hull_meV_per_atom": 51, "magnetic_order": "none"}, "notes_on_the_results": {"notes": ["The k-mesh may be coarse for the vibrations. It wasn't refined further, since a small error in their forces would change the static permittivity by under 4%.", "The numbers that follow are only as calculated, and are too unsure to count as results. In r²SCAN the least direct gap is only 0.22 eV, under our limit of 0.3 eV, below which the response to a field may not be converged.", "Electronic permittivity ε∞, with the ions held: 8.08 along a, 7.59 along b and 7.39 along c, with a mean of 7.68. Well below the gap and above the vibrations, the mean gives a refractive index of 2.772, and the birefringence is 0.124. The least direct gap is only 0.22 eV in r²SCAN, whose gaps are usually too narrow, so the electronic permittivity and the figures that grow with it may be too large. In our tests r²SCAN's ε∞ was 7% above measurement in GaAs, but 29% in Cu₂O, whose band edge has d states.", "Born charges in e, as means over directions: Zn +2.16 (principal values +1.95, +2.19 and +2.36), In +2.90 (principal values +2.60, +2.86 and +3.26), O −2.65, N −2.42. For a shift and a field along c they are +1.97, +3.24, −2.59 and −2.63.", "Static permittivity, with the ions free and the cell held: 12.6 along a, 13.2 along b and 14.5 along c, with a mean of 13.4. Of the 5.76 that the ions add to the mean permittivity, 1.84 comes from the vibration at 332 cm⁻¹ (kinetic energy 84% O), 1.28 from that at 433 cm⁻¹ (81% O) and 1.00 from that at 366 cm⁻¹ (81% O). The polar vibrations' mean frequency, weighted by what each adds and taken over inverse squares, is 375 cm⁻¹. That leaves out those under 210 cm⁻¹, which together add only 0.05.", "Optical vibrations at Γ, without the longitudinal shift, run from 79 to 579 cm⁻¹, and number 21. The lowest optical vibration's kinetic energy is 90% In, and the highest one's 91% N. With the field that a long polar wave brings, the highest frequency in any direction is 591 cm⁻¹, and that vibration's kinetic energy is 87% N."]}, "run_times": {"this_property": ["r²SCAN DFPT Γ-point phonons, permittivity and Born charges with their ground state (8 atoms, 350 k-points, further k-points of its own for the field's response): 60 s on 16 vCPUs (AMD EPYC)."]}}